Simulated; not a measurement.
{"formula": "Sr2TaN3", "space_group": "C2/c", "property": "point defect", "of": {"defect": "C on N's site", "site": ["N", "4e", 0, 0.5822, 0.25]}, "method": {"name": "HSE06 supercell at one k-point, with the atoms held where r²SCAN left them after a search in PBEsol, and corrected for its size", "program": "VASP 6.6.1, with our DFT code for the band gap and the permittivities, and pydefect 0.10.1 for the correction", "known_error": "Only two deep acceptors' levels were checked, which were 0.06 and 0.13 eV deeper than measured."}, "notes": ["VASP then ran HSE06 on six of the defect's structures and on the perfect cell, with the atoms held. Those are the states that were stable in r²SCAN or might become so, and the hybrid hasn't tested any other charge. The valence-band top is the perfect cell's highest level, moved by r²SCAN's step from its k-point to the true top, and the gap of 3.5 eV is HSE06's by our DFT code. These values leave out spin–orbit coupling, which hardly changes the ground state's gap.", "Each charge's spin was chosen at a k-point that splits degenerate levels, and in PBEsol unless another came close there, so a higher one may be the true one. Only the nearest neighbours are listed, so longer bonds may be left out.", "The remaining notes are on the crystal's structure and ground state.", "The gap in r²SCAN is typically 20 to 30% too narrow, by our tests."], "caution": "Some of these results are doubtful; see the notes after them.", "values": {"host_band_gap_eV": 3.51, "stable_charges": [3, 2, -1], "transition_levels": [{"charges": "+3/+2", "above_valence_band_eV": 0.97, "below_conduction_band_eV": 2.54}, {"charges": "+2/-1", "above_valence_band_eV": 1.14, "below_conduction_band_eV": 2.37}]}, "structure": {"cell": {"a": 6.014, "b": 11.276, "c": 12.593, "beta": 92.23}, "sites": [["Sr", "8f", 0.2309, 0.116, 0.4234], ["Sr", "8f", 0.2445, 0.2013, 0.8594], ["Ta", "8f", 0.2347, 0.4982, 0.3364], ["N", "4e", 0, 0.5822, 0.25], ["N", "4e", 0, 0.9999, 0.25], ["N", "8f", 0.1714, 0.3373, 0.3745], ["N", "8f", 0.2117, 0.0934, 0.0411]], "relaxed_in": "r²SCAN", "starting_structure": "a measured one from the Crystallography Open Database"}, "ground_state": {"method": "r²SCAN", "program": "our DFT code", "energy_above_hull_meV_per_atom": 0, "magnetic_order": "none"}, "notes_on_the_results": {"notes": ["Charges from +3 to −1 were calculated, in a supercell of 72 atoms whose images lie 10.6 Å apart. There, at one mean-value k-point, away from Γ, VASP relaxed 21 defect structures with PBEsol, and then, with r²SCAN, the best at each charge that the defect held. A relaxation stops, often at its first step in the second functional, once it is predicted to gain under 4 meV more in the first or 8 meV in the second, and that gain is counted. One that runs out of steps may have up to 50 meV left. The size correction (after Kumagai and Oba) uses a static permittivity of 12.4 to 15.8 by axis. Of three sites it is on the one that is lowest at a charge of −1, by 0.07 and 0.69 eV in PBEsol. Its other charges were started only there, and on another site its levels may differ. Of the four sites that N has, only three were calculated.", "As the Fermi level rises through the gap, the defect's charge goes from +3 to +2, then −1. (+3/+2) lies 0.97 eV above the valence-band top and 2.54 eV below the conduction-band bottom. (+2/−1) lies 1.14 eV above the valence-band top and 2.37 eV below the conduction-band bottom. It takes more than one electron at once (negative U), and there the charge +1 lies 0.38 eV higher and 0 lies 0.39 eV higher.", "Counting from the valence-band top, the study from r²SCAN's energies, in the same gap, has (+3/−1) at 1.05 eV.", "At a charge of −1, it has 2 Ta at 2.05 Å, where N had 2 Ta at 1.99 Å. At a charge of +2, with one unpaired electron and 57% of the atoms' spin on one N and one C, it has 1 N at 1.35 Å and 2 Ta at 2.02 to 2.18 Å, where N had 2 Ta at 1.99 Å, and lies 0.5 Å off the site, and 2 N atoms have moved 1.2 to 1.4 Å towards the defect's site. At a charge of +3, with two unpaired electrons and 56% of the atoms' spin on one C and one N, it has 1 N at 1.31 Å and 1 Ta at 2.10 Å, where N had 2 Ta at 1.99 Å (of which 1 Ta is now 2.58 Å away), and lies 0.4 Å off the site, and one N atom has moved 1.5 Å towards the defect's site.", "HSE06 often makes so wide a gap too narrow, by a few tenths of an eV or, in the widest, by over 2 eV, so levels may lie further from one edge or both than is given, and one just inside the true gap may be missed.", "The remaining notes are on the crystal's structure and ground state.", "An estimate puts this formula's other structure higher. It rests on a stored DFT result in our DFT code's r²SCAN+rVV10, shifted by a fit to the scale of our DFT code's r²SCAN. Only the shift depends on a structure that a learned potential relaxed."]}, "run_times": {"this_property": ["Our DFT code, r²SCAN single point (24 atoms, 24 k-points): 18 s on 4 vCPUs (AMD EPYC).", "Our DFT code, HSE06 single point with band energies (24 atoms, 24 k-points, bands at 6 k-points): 3.8 min on 16 vCPUs (AMD EPYC).", "Our DFT code, r²SCAN single point with band energies (24 atoms, 50 k-points, bands at 4 k-points): 10 s on 16 vCPUs (AMD EPYC).", "Our DFT code, r²SCAN DFPT Γ-point phonons, permittivity and Born charges with their ground state (24 atoms, 40 k-points, further k-points of its own for the field's response): 67 s on 16 vCPUs (AMD EPYC).", "pydefect, finite-size charge corrections, 32 runs: 2 to 5 s each on 4 vCPUs, summing to 90 s.", "Its runs, timed or not, include those on the perfect crystal, and the semilocal search for the defect's structures."]}}